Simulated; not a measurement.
{"formula": "C20H32CoN6O12", "space_group": "P-1", "property": "electric field gradients and quadrupole couplings", "method": {"name": "r²SCAN+rVV10", "program": "dft", "known_error": "In our tests on 74 crystals, none a known magnet or with a U, 83 quadrupole couplings lay typically 10% from the measured ones, but small ones can be far off, and in four salts with nearly degenerate d orbitals Fe's Mössbauer splittings were mostly 1.6 to 3 times too large."}, "notes": ["The gradients are for atoms at rest. Vzz is the tensor's principal value of largest size. A coupling is the size of eQVzz/h, for the isotope's tabulated quadrupole moment Q (Stone, IAEA, INDC(NDS)-0833, 2021). A site's number counts its element's sites in the structure's order.", "The gradients are those of the magnetic state, whose order, uneven filling of the orbitals or slight distortion can give a site a gradient or an asymmetry that the structure's symmetry forbids. Where it makes a site's atoms differ, the largest is given. An NQR line leaves out the hyperfine field of that order, which would split it.", "Our tests had no ²H, and no ¹⁴N in a molecule. Where water or a CH₃, NH₃ or NH₄ group turns, a measured coupling is an average, and can be far smaller.", "The remaining notes are on the crystal's structure and ground state.", "Without a U, the gap in r²SCAN+rVV10 of a compound with moments on an open d shell can be several times too narrow.", "r²SCAN+rVV10 can choose the wrong magnetic order, or give one to a crystal that really has none."], "caution": "Some of these results are doubtful; see the notes after them.", "values": {"sites": {"N1": {"Vzz_1e21_V_per_m2": -7.34, "asymmetry": 0.2, "isotope": "14N", "quadrupole_coupling_size_MHz": 3.63, "highest_NQR_line_MHz": 2.9}, "N2": {"Vzz_1e21_V_per_m2": -0.27, "asymmetry": 0.27, "isotope": "14N", "quadrupole_coupling_size_MHz": 0.132, "highest_NQR_line_MHz": 0.108}, "N3": {"Vzz_1e21_V_per_m2": -6.62, "asymmetry": 0.11, "isotope": "14N", "quadrupole_coupling_size_MHz": 3.27, "highest_NQR_line_MHz": 2.55}, "H1": {"Vzz_1e21_V_per_m2": 2.77, "asymmetry": 0.06, "isotope": "2H", "quadrupole_coupling_size_MHz": 0.191, "highest_NQR_line_MHz": 0.147}, "H2": {"Vzz_1e21_V_per_m2": 3.0, "asymmetry": 0.12, "isotope": "2H", "quadrupole_coupling_size_MHz": 0.207, "highest_NQR_line_MHz": 0.161}, "H3": {"Vzz_1e21_V_per_m2": 2.72, "asymmetry": 0.08, "isotope": "2H", "quadrupole_coupling_size_MHz": 0.188, "highest_NQR_line_MHz": 0.145}, "H4": {"Vzz_1e21_V_per_m2": 3.37, "asymmetry": 0.1, "isotope": "2H", "quadrupole_coupling_size_MHz": 0.233, "highest_NQR_line_MHz": 0.181}, "H5": {"Vzz_1e21_V_per_m2": 2.71, "asymmetry": 0.09, "isotope": "2H", "quadrupole_coupling_size_MHz": 0.187, "highest_NQR_line_MHz": 0.144}, "H6": {"Vzz_1e21_V_per_m2": 3.52, "asymmetry": 0.13, "isotope": "2H", "quadrupole_coupling_size_MHz": 0.243, "highest_NQR_line_MHz": 0.191}, "H7": {"Vzz_1e21_V_per_m2": 2.78, "asymmetry": 0.08, "isotope": "2H", "quadrupole_coupling_size_MHz": 0.192, "highest_NQR_line_MHz": 0.148}, "H8": {"Vzz_1e21_V_per_m2": 2.72, "asymmetry": 0.09, "isotope": "2H", "quadrupole_coupling_size_MHz": 0.188, "highest_NQR_line_MHz": 0.145}, "H9": {"Vzz_1e21_V_per_m2": 2.85, "asymmetry": 0.04, "isotope": "2H", "quadrupole_coupling_size_MHz": 0.197, "highest_NQR_line_MHz": 0.15}, "H10": {"Vzz_1e21_V_per_m2": 2.86, "asymmetry": 0.13, "isotope": "2H", "quadrupole_coupling_size_MHz": 0.198, "highest_NQR_line_MHz": 0.155}, "H11": {"Vzz_1e21_V_per_m2": 3.7, "asymmetry": 0.12, "isotope": "2H", "quadrupole_coupling_size_MHz": 0.256, "highest_NQR_line_MHz": 0.199}, "H12": {"Vzz_1e21_V_per_m2": 2.71, "asymmetry": 0.05, "isotope": "2H", "quadrupole_coupling_size_MHz": 0.187, "highest_NQR_line_MHz": 0.143}, "H13": {"Vzz_1e21_V_per_m2": 2.69, "asymmetry": 0.09, "isotope": "2H", "quadrupole_coupling_size_MHz": 0.186, "highest_NQR_line_MHz": 0.143}, "H14": {"Vzz_1e21_V_per_m2": 2.7, "asymmetry": 0.06, "isotope": "2H", "quadrupole_coupling_size_MHz": 0.187, "highest_NQR_line_MHz": 0.143}, "H15": {"Vzz_1e21_V_per_m2": 2.83, "asymmetry": 0.06, "isotope": "2H", "quadrupole_coupling_size_MHz": 0.196, "highest_NQR_line_MHz": 0.15}, "H16": {"Vzz_1e21_V_per_m2": 2.68, "asymmetry": 0.07, "isotope": "2H", "quadrupole_coupling_size_MHz": 0.185, "highest_NQR_line_MHz": 0.142}, "Co": {"Vzz_1e21_V_per_m2": -16.9, "asymmetry": 0.64, "Vzz_axis": "towards a neighbouring N", "isotope": "59Co", "quadrupole_coupling_size_MHz": 172, "highest_NQR_line_MHz": 35.3}, "C1": {"Vzz_1e21_V_per_m2": 2.37, "asymmetry": 0.85}, "C2": {"Vzz_1e21_V_per_m2": 3.2, "asymmetry": 0.1}, "C3": {"Vzz_1e21_V_per_m2": 3.37, "asymmetry": 0.14}, "C4": {"Vzz_1e21_V_per_m2": 3.8, "asymmetry": 0.62}, "C5": {"Vzz_1e21_V_per_m2": 3.72, "asymmetry": 0.05}, "C6": {"Vzz_1e21_V_per_m2": 3.25, "asymmetry": 0.81}, "C7": {"Vzz_1e21_V_per_m2": 0.44, "asymmetry": 0.92}, "C8": {"Vzz_1e21_V_per_m2": 3.31, "asymmetry": 0.03}, "C9": {"Vzz_1e21_V_per_m2": 3.41, "asymmetry": 0.09}, "C10": {"Vzz_1e21_V_per_m2": 3.63, "asymmetry": 0.88}, "O1": {"Vzz_1e21_V_per_m2": -11.4, "asymmetry": 0.85, "isotope": "17O", "quadrupole_coupling_size_MHz": 7.04, "highest_NQR_line_MHz": 1.91}, "O2": {"Vzz_1e21_V_per_m2": 21.4, "asymmetry": 0.82, "isotope": "17O", "quadrupole_coupling_size_MHz": 13.2, "highest_NQR_line_MHz": 3.6}, "O3": {"Vzz_1e21_V_per_m2": -12.4, "asymmetry": 0.66, "isotope": "17O", "quadrupole_coupling_size_MHz": 7.69, "highest_NQR_line_MHz": 2.15}, "O4": {"Vzz_1e21_V_per_m2": -13.4, "asymmetry": 0.81, "isotope": "17O", "quadrupole_coupling_size_MHz": 8.27, "highest_NQR_line_MHz": 2.26}, "O5": {"Vzz_1e21_V_per_m2": 21.4, "asymmetry": 0.82, "isotope": "17O", "quadrupole_coupling_size_MHz": 13.2, "highest_NQR_line_MHz": 3.61}, "O6": {"Vzz_1e21_V_per_m2": 21.5, "asymmetry": 0.86, "isotope": "17O", "quadrupole_coupling_size_MHz": 13.3, "highest_NQR_line_MHz": 3.59}}}, "structure": {"cell": {"a": 7.616, "b": 8.455, "c": 10.689, "alpha": 93.43, "beta": 100.83, "gamma": 109.43}, "sites": [["N", "2i", 0.1253, 0.823, 0.9748], ["N", "2i", 0.2938, 0.9115, 0.6507], ["N", "2i", 0.3702, 0.4441, 0.6136], ["H", "2i", 0.0148, 0.5606, 0.1993], ["H", "2i", -0.0148, 0.1307, 0.7807], ["H", "2i", 0.0795, 0.3955, 0.6039], ["H", "2i", 0.1527, 0.0572, 0.8007], ["H", "2i", 0.152, 0.4268, 0.457], ["H", "2i", 0.1816, 0.8496, 0.4129], ["H", "2i", 0.2131, 0.6031, 0.5769], ["H", "2i", 0.243, 0.1952, 0.5244], ["H", "2i", 0.3154, 0.4671, 0.9008], ["H", "2i", 0.2855, 0.5652, 0.2681], ["H", "2i", 0.3222, 0.9299, 0.3292], ["H", "2i", 0.3869, 0.9518, 0.0958], ["H", "2i", 0.4008, 0.2239, 0.6768], ["H", "2i", 0.4942, 0.2802, 0.5397], ["H", "2i", 0.5262, 0.7334, 0.0493], ["H", "2i", 0.4933, 0.6836, 0.7107], ["Co", "1a", 0, 0, 0], ["C", "2i", -0.0136, 0.316, 0.108], ["C", "2i", 0.0784, 0.5532, 0.8639], ["C", "2i", 0.1936, 0.4697, 0.56], ["C", "2i", 0.1792, 0.3122, 0.1639], ["C", "2i", 0.2641, 0.569, 0.9208], ["C", "2i", 0.3033, 0.8376, 0.0298], ["C", "2i", 0.3154, 0.4507, 0.2492], ["C", "2i", 0.3795, 0.7142, 1.0042], ["C", "2i", 0.3776, 0.276, 0.5866], ["C", "2i", 0.4866, 0.4362, 0.3074], ["O", "2i", 0.0965, 0.1275, 0.8442], ["O", "2i", 0.1332, 0.8677, 0.5755], ["O", "2i", 0.2115, 0.1798, 0.1312], ["O", "2i", 0.1984, 0.8423, 0.3244], ["O", "2i", 0.3139, 0.9641, 0.7664], ["O", "2i", 0.4347, 0.9027, 0.6101]], "relaxed_in": "r²SCAN+rVV10", "starting_structure": "a measured one from the Crystallography Open Database"}, "ground_state": {"method": "r²SCAN+rVV10", "program": "dft", "energy_above_hull_meV_per_atom": 281, "magnetic_order": "ferromagnetic", "kind_of_order_is_decided_in_this_method": false}, "notes_on_the_results": {"notes": ["By Löwdin's projections, Co's d orbitals hold 7.24 electrons, and dxy + dx²−y² − (dxz + dyz)/2 − dz² is −0.44, with z along the axis of Vzz. These counts move charge from anions to cations, so they compare only between sites with like neighbours, and to about 0.03 electron. A positive imbalance makes Vzz more positive, but uneven p orbitals, which aren't counted, often outweigh it.", "Where the asymmetry is near 1, Vzz's sign and axis say little.", "The remaining notes are on the crystal's structure and ground state.", "Its volume ends 7% smaller than in the measured structure from which it began. The calculation leaves out thermal and zero-point expansion.", "The magnetic order is undecided, since the lowest states are too close to rank with confidence. The spins lie 7.6 Å or more apart and hardly couple, so they would be paramagnetic at all but the lowest temperatures.", "With one of its ions in another spin state, the crystal lies lower than in the state to which the values belong."]}, "run_times": {"this_property": ["r²SCAN+rVV10 single point with electric field gradients (71 atoms, 75 k-points, spin-polarised): 2.0 min on 16 vCPUs (AMD EPYC).", "r²SCAN+rVV10 single point (71 atoms, 75 k-points, spin-polarised): 2.1 min on 16 vCPUs (AMD EPYC).", "Together these used 66 vCPU-minutes."]}}